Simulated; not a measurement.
{"formula": "Sr(OH)2", "space_group": "Pnma", "property": "lattice thermal conductivity", "of": {"temperature_K": 600}, "method": {"name": "the phonons' Boltzmann equation with three-phonon, four-phonon and isotope scattering, and wave-like tunnelling between branches, on forces from r²SCAN", "program": "Our DFT code, phono3py 4.13 and FourPhonon 1.3, with our own scripts for the force constants", "known_error": "In our tests near 300 K, some in PBEsol, crystals that were too anharmonic for this method or had imaginary modes came out at 0.3 to 4 times the measured value."}, "notes": ["The crystal is taken as perfectly ordered, and any mixing of its elements on one kind of site, as in a solid solution, would usually lower the conductivity, and greatly if their masses differ widely.", "An element's sites are numbered in the order in which the structure lists them.", "Wavevectors q are in the reciprocal axes of the conventional cell.", "The remaining notes are on the crystal's structure and ground state.", "The gap in r²SCAN is typically 20 to 30% too narrow, by our tests."], "caution": "Some of these results are doubtful; see the notes after them.", "values": {"conductivity_W_per_m_K": null}, "structure": {"cell": {"a": 9.833, "b": 3.915, "c": 6.041}, "sites": [["Sr", "4c", 0.1602, 0.25, 0.102], ["O", "4c", 0.3737, 0.25, 0.8706], ["O", "4c", 0.3939, 0.25, 0.3473], ["H", "4c", 0.4093, 0.25, 0.1885], ["H", "4c", 0.4717, 0.25, 0.8718]], "relaxed_in": "r²SCAN", "starting_structure": "a calculated one from the Materials Project"}, "ground_state": {"method": "r²SCAN", "program": "our DFT code", "energy_above_hull_meV_per_atom": 0, "magnetic_order": "none"}, "notes_on_the_results": {"notes": ["The conductivity isn't settled, since in displacements as large as thermal motion's at 600 K the cubic forces are 31.7% of the harmonic ones, and we trust force constants of the lattice at rest only up to 30%. The fitted force constants give no imaginary phonon.", "The calculation gives its phonons a mean width of 79.6% of their frequencies, counting none as over 100%, which is too wide for the method, whose limit is 8%. That width may be the method's error, since the crystal has stiff bonds, with phonons up to 3782 cm⁻¹, and where such bonds swing, as in a molecular ion, this method can overstate four-phonon scattering. Without four-phonon scattering, whose calculated rates are unsure once they are so high, the mean width would be 7.4%. The solution itself came to 1.46 W/(m K), as a mean over directions. That and the figures below may be far off, and count as no values. In our tests, crystals that were too anharmonic mostly came out at 0.4 to 0.9 times their measured conductivities, but CuI at 4 times. The force constants were fitted to the forces in 70 randomly displaced supercells, with Born charges found by perturbation theory in our DFT code with r²SCAN.", "By direction, the solution came to 2.14 W/(m K) along a, 0.57 along b and 1.68 along c.", "The heat capacity is 2.84 MJ/(m³ K). In displacements as large as classical thermal motion's, the cubic forces are 32% of the harmonic ones. The strongest bonds set that figure, which says little of a loosely held atom. Over all the modes, most of which carry little heat, the phonons' widths are on average 79.6% of their frequencies, and would be 7.4% without four-phonon scattering. Four-phonon collisions make 71% of the scattering of those that carry the heat.", "Half of the heat is carried by phonons below 47 cm⁻¹, and nine tenths below 123, in a spectrum that reaches 3782 and whose widest gap runs from 1007 to 3579. Half is carried by free paths of over 3.2 nm, in modes that hold 0.40% of the heat capacity. Half is carried by phonons that are faster than 2.6 km/s, and half by those that live longer than 0.92 ps. These medians follow whichever modes still carry the heat, so more scattering can raise them. Those figures are of the mean over directions. In the worst one, half of the heat is carried by modes that hold 0.65% of the heat capacity, and the carriers' velocities have a median component that way of 2.1 km/s, and their lifetimes a median of 0.35 ps. In the best, those are 0.12%, 2.3 km/s and 2.1 ps.", "By frequency, in steps of 20 cm⁻¹ from zero, the shares of the heat are 9, 29, 26, 12, 8, 5, 3 and 4%, with 4% above 160. By branch, counted from the lowest at each wavevector, the first 6 carry 17, 26, 27, 7, 7 and 2%, and the other 54 together 14%.", "These are the 8 modes with the largest shares of the heat on this mesh of 385 wavevectors, each with its number of equivalent wavevectors, its frequency, speed and lifetime, and their joint share: branch 3 at q = (1/5, 0, 0), ×2, 33 cm⁻¹, 4.7 km/s, 3.9 ps, 5.0%; branch 3 at q = (0, 0, 1/7), ×2, 41 cm⁻¹, 4.9 km/s, 2.9 ps, 4.9%; branch 2 at q = (1/5, 0, 0), ×2, 17 cm⁻¹, 2.4 km/s, 15 ps, 4.9%; branch 3 at q = (1/5, 0, 1/7), ×4, 48 cm⁻¹, 4.5 km/s, 2.1 ps, 4.8%; branch 3 at q = (0, 1/11, 0), ×2, 38 cm⁻¹, 4.7 km/s, 2.3 ps, 3.5%; branch 2 at q = (0, 1/11, 1/7), ×4, 32 cm⁻¹, 2.7 km/s, 3.8 ps, 3.3%; branch 2 at q = (0, 0, 1/7), ×2, 20 cm⁻¹, 2.6 km/s, 6.2 ps, 2.9%; branch 2 at q = (1/5, 1/11, 1/7), ×8, 37 cm⁻¹, 2.8 km/s, 1.8 ps, 2.7%. The modes nearest Γ also stand for the longer waves that the mesh misses, so their shares, and those of the lowest frequencies, depend on the mesh. The four-phonon rates are sampled at random, so the lifetime and share of a mode that is scattered mostly that way can be far off.", "It would be 115% higher without four-phonon scattering, the same with one isotope of each element, and the same by relaxation times, which treat every collision as resisting the flow. Tunnelling between modes gives 82% of it, or 1.2 W/(m K), which is left out of the shares of the heat above. Our own correction for the longest sound waves, which phono3py's mesh samples poorly, gives 3% of the conductivity. In grains of 100 nm, whose walls scatter every phonon, it is 1.44 W/(m K), or 99% as much. That includes 1.2 W/(m K) of tunnelling, which was calculated again with the walls' scattering added to the modes' widths. Of the heat in those grains, tunnelling aside, half is carried below 48 cm⁻¹ and nine tenths below 127, and the lowest three branches carry 68%. With tunnelling, the conductivity within such a grain is 2.11 W/(m K) along a, 0.56 along b and 1.66 along c. Tunnelling isn't calculated again for the mean values without four-phonon scattering and with one isotope of each element, but is held at 1.2 W/(m K).", "By the fitted force constants, the lowest optical mode at Γ is 62 cm⁻¹, moving the atoms mostly along c, with 73% of its kinetic energy on Sr and 25% on O (16% on O1); and the lowest mode of the waves that double the cell, at q = (1/2, 0, 0), is 40 cm⁻¹, moving the atoms mostly along c, with 72% of its kinetic energy on Sr and 26% on O (14% on O1 and 12% on O2). A mode can be low because its atoms are heavy, so these shares needn't show which atom is held most loosely.", "At 600 K its phonons are strongly damped. Heat then also shifts their frequencies, which is left out, and can change the value by a third or more. The widths and the four-phonon share may be too high, and the conductivity too low, since the crystal has stiff bonds, with phonons up to 3782 cm⁻¹, and where such bonds swing, as in a molecular ion, this method can overstate four-phonon scattering. Hydrogen's zero-point motion is large, and its effect on the force constants is left out. In our test, r²SCAN gave LiH 1.5 times its measured conductivity, and NaH 3 times a pressed pellet's.", "A separate calculation of its harmonic spectrum, by frozen waves, found no imaginary mode at its own wavevectors.", "The remaining notes are on the crystal's structure and ground state.", "An estimate puts this formula's other structure higher. It rests on a stored DFT result in ABINIT's r²SCAN, shifted by a fit to the scale of our DFT code's r²SCAN. Only the shift depends on a structure that a learned potential relaxed."]}, "run_times": {"this_property": ["Drawing of randomly displaced supercells: 2 s on 4 vCPUs (AMD EPYC).", "Our DFT code, r²SCAN single point, 72 runs: from 6 s (60 atoms, 2×2×2 k-mesh) to 13 s (100 atoms, 8 k-points) on 16 vCPUs (AMD EPYC), summing to 11 min.", "Our DFT code, r²SCAN single point, 2 runs (100 atoms, 2 k-points): 16 s each on 4 vCPUs (AMD EPYC).", "Our DFT code, r²SCAN DFPT permittivity and Born charges with their ground state (20 atoms, 40 k-points, further k-points of its own for the field's response): 13 s on 16 vCPUs (AMD EPYC).", "phono3py and FourPhonon, phonon Boltzmann transport with three-phonon scattering and randomly sampled four-phonon processes, after a fit of force constants to given forces (20 atoms, 385 three-phonon q-points): 4.0 min on 16 vCPUs (Intel Xeon).", "Together these used 4.0 vCPU-hours."]}}